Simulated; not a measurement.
{"fragment": "Si(CH3)2(OC(CH3)(CHC(CH3)(O)))", "formula": "SiC7H13O2", "face": "Co(0001)", "about": "Part of a network of reactions for the thermal atomic layer deposition of Co on itself. The slab was cut from the crystal at rev-vdW-DF2's lattice (a = 2.478, c = 4.003 Å), and is 6.0 Å thick, with its lowest 50% of atoms held. It's a magnet in rev-vdW-DF2, with up to 1.7 μB on an atom, and the learned potentials that proposed its structures take no spin. In rev-vdW-DF2's tests of this slab with Cl, CO and an adatom, a finer k-mesh than the energies' moved an energy of adsorption by up to 0.02 eV (1.2%), a wider cell (where the site was the same) by 0.01 eV (0.7%), and more held layers by 0.02 eV (0.9%), where the percentages are of those energies' mean size. r²SCAN+rVV10 makes the clean slab a stronger magnet than rev-vdW-DF2 does (1.80 μB an atom against 1.67), and can stand apart on it: counted from CH₄ and H₂, it puts a C atom 0.67 eV higher, against at most 0.13 on the pure metals without spin.", "method": "Plane-wave PAW DFT. rev-vdW-DF2 made the structures and vibrations, from starts that learned potentials proposed, and r²SCAN+rVV10, optB88-vdW and RPBE are single points on those structures. optB88-vdW is close kin to rev-vdW-DF2, so their agreement shows little, and RPBE has no dispersion, so it binds large fragments too weakly. A star marks what is adsorbed. Each fragment is alone in its cell on a clean face, where a film that grows is crowded and rough. Energies are electronic, with no zero-point energy unless they say so. The slab is Co100, with its lowest 50 atoms held, in a cell of 1.33 nm² by 22.5 Å, with a dipole correction. Its k-mesh is 2×2 shifted for structures and 2×2 shifted for energies, which are extrapolated from a Gaussian smearing of 0.2 eV. Each energy had a search for lower electronic states. rev-vdW-DF2's also tested for a magnet, and the other methods have spin only where it found one. Free molecules and solids were relaxed in rev-vdW-DF2 too, in cells and meshes of their own, and each method has one cutoff for them and the slab. Atoms count as bonded within 1.22 times the sum of their covalent radii plus 0.1 Å, and hollows of different stacking aren't told apart. Wavenumbers are with the slab held still, so by the reduced mass the stretch of a bond to one of its atoms is too low, by up to about half where that atom is much the lighter.", "search": "The learned potential PET-MAD relaxed 112 starts, which were made by docking it at random sites. It then tried 96 changes to the lowest. Another learned potential relaxed 144 more starts. DFT relaxed 4 of the proposed structures.", "known_errors": ["Against 9 binding energies of H, O and small molecules on Ru, Rh and Ir, derived from measurements, the mean absolute error was 0.33 eV (29% of the mean size) in rev-vdW-DF2, 0.49 (43%) in r²SCAN+rVV10, 0.33 (29%) in optB88-vdW and 0.29 (25%) in RPBE. In rev-vdW-DF2, all of them were too strong. RPBE's error is mostly that of NH₃ and two alkanes, which it binds too weakly or not at all. In rev-vdW-DF2, 7 differences between them of over 0.2 eV (0.61 on average) were 25% off, and 100% had the right sign. So rev-vdW-DF2 missed our pass mark (0.2 eV and 25%, with differences under 50% off and 85% right in sign). Trends between faces are barely tested. No measured case had a halogen, a precursor or a large ligand, or was on Mo or a compound.", "A random 75 early fragments were searched again, about three times as hard and from another seed. In rev-vdW-DF2 that found a state over 0.1 eV lower (3% of a mean formation energy) in 6 of them, by at most 0.8 eV. The larger ones among them had had about 50 to 65 starts on PET-MAD, where later ones have 112."], "first_starts_that_became_something_else_on_PET-MAD": {"Si(CH3)2(OC(CH2)(CHC(CH3)(O)))* + H*": 1}, "formation_energy_eV": {"reaction": "7 CH4(g) + 2 H2O(g) + SiH4(g) → Si(CH3)2(OC(CH3)(CHC(CH3)(O)))* + 11.5 H2(g)", "rev-vdW-DF2": 3.37, "r²SCAN+rVV10": 3.77, "optB88-vdW": 3.23, "RPBE": 7.17, "range": "3.94 eV, 90% of their mean size (0.54 eV without RPBE)", "signs": "agree"}, "in_rev-vdW-DF2": {"bonded": "C to 1 Co (×2); O to 3 Co; Si to 2 Co", "bonds_to_the_slab_Å": {"C5–Co(s)": [2.0], "O6–Co(s)": [2.01, 2.03, 2.16], "C7–Co(s)": [2.16], "Si15–Co(s)": [2.27, 2.84]}, "own_bonds_Å": {"C1–C5": 1.51, "C5–O6": 1.38, "C5–C7": 1.48, "C7–C9": 1.4, "C9–C10": 1.5, "C9–O14": 1.35, "O14–Si15": 1.78, "Si15–C16": 1.89, "Si15–C20": 1.89}, "bader_charge_e": -0.51, "bader_charges_e": {"C1": 0.03, "C5": 0.42, "O6": -1.06, "C7": -0.12, "C9": 0.53, "C10": 0.02, "O14": -1.33, "Si15": 2.14, "C16": -0.69, "C20": -0.7}, "work_function_eV": {"clean": 5.22, "with_it": 4.24}, "d_band_centre_of_the_bonded_atoms_when_clean_eV": -1.39, "moment_of_the_cell_μB": {"clean": 165.6, "with_it": 163.92}, "largest_move_of_a_slab_atom_Å": 0.16, "wavenumbers_cm-1": "48 62 94 111 125 143 155 163 178 188 192 198 214 215 240 250 268 292 314 349 399 420 484 516 540 590 637 651 709 729 739 760 808 824 915 939 988 994 999 1126 1174 1202 1218 1229 1278 1340 1352 1381 1384 1393 1400 1406 1409 1419 1423 1479 2900 2901 2916 2922 2967 2982 2984 2994 3004 3015 3025 3029 3042", "poses_and_their_eV_above_it_on_the_structures_mesh": [["C to 1 Co (×2); O to 3 Co; Si to 2 Co", 0.0], ["C to 1 Co (×2); O to 3 Co; Si to 1 Co", 0.03], ["C to 1 Co (×2); O to 2 Co; C to 2 Co; Si to 1 Co", 0.06]], "structure_Å": "C1 0.00 0.00 3.02; H2 0.35 0.41 3.98; H3 0.69 -0.80 2.71; H4 -1.00 -0.43 3.16; C5 -0.03 1.10 1.99; O6 1.19 1.47 1.47; C7 -0.90 2.28 2.17; H8 -0.39 3.20 2.48; C9 -2.28 2.21 2.41; C10 -3.03 3.33 3.07; H11 -2.46 4.27 2.99; H12 -4.02 3.49 2.62; H13 -3.17 3.08 4.14; O14 -2.86 0.99 2.37; Si15 -4.52 0.40 2.17; C16 -5.67 1.35 3.34; H17 -5.93 2.35 2.99; H18 -5.23 1.41 4.35; H19 -6.60 0.77 3.41; C20 -4.27 -1.27 3.04; H21 -3.55 -1.93 2.53; H22 -5.23 -1.80 3.11; H23 -3.90 -1.07 4.06; Co(s) -0.19 0.60 0.06; Co(s) 2.35 0.59 0.06; Co(s) 1.10 2.85 0.02; Co(s) -1.47 2.79 0.15; Co(s) -2.68 0.61 0.02; Co(s) -5.15 0.62 0.01"}, "doubts": ["Some of these results are doubtful; see the notes after them."], "notes_on_the_results": {"doubts": ["It changes the cell's moment by -1.7 μB in rev-vdW-DF2, but by +0.3 in r²SCAN+rVV10, so their magnetic states may differ."]}, "run_times": ["a search for a fragment's poses with the learned potential PET-MAD (123 atoms): 1,580 s on 16 vCPUs (AMD EPYC).", "relaxations with a learned potential, and not DFT (123 atoms): 42 s on one shared H100.", "rev-vdW-DF2 relaxation of a slab, 5 runs (100 to 123 atoms): 225 to 1,781 s each on 16 vCPUs (AMD EPYC, Intel Xeon).", "rev-vdW-DF2 single point on a slab, with a search for lower electronic states, 4 runs (100 to 123 atoms): 259 to 435 s each on 16 vCPUs (AMD EPYC).", "r²SCAN+rVV10 single point on a slab, with a search for lower electronic states, 2 runs (100 to 123 atoms): 455 to 578 s each on 16 vCPUs (AMD EPYC).", "optB88-vdW single point on a slab, with a search for lower electronic states, 2 runs (100 to 123 atoms): 285 to 352 s each on 16 vCPUs (AMD EPYC).", "RPBE single point on a slab, with a search for lower electronic states, 2 runs (100 to 123 atoms): 281 to 425 s each on 16 vCPUs (AMD EPYC).", "rev-vdW-DF2 force constants of an adsorbate by finite differences in the DFT code, 4 runs (123 atoms): 2,158 to 3,751 s each on 16 vCPUs (AMD EPYC, Intel Xeon)."]}